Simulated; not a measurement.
{"series": "Cl in place of Ru at the grain boundaries of RuAl (CsCl type)", "what_changes": "the boundary", "about": "These values are gathered from the members' own records, and the series may have further members that aren't given here. A pair of members is compared in the methods that have both. The methods disagree on it if two put it in opposite orders, each by more than any stated margin, and it's otherwise too close to tell if one is within that margin. Signs are counted likewise. A percentage is null where the mean size is within the margin. Agreement between methods doesn't show that they're right.", "quantities": [{"quantity": "segregation energy, in eV: the guest's lowest form at the boundary less its lowest in the bulk, so negative where it's bound", "methods_and_checks": ["r²SCAN relaxations, from a learned potential's search, with the other methods as single points on those structures, scaled to their own lattices. They're at 0 K, with one guest in a small periodic cell. A guest is kept to its named sort of site, in the bulk too, though it may prefer another. In our tests on 6 cases in conducting compounds, twice the area moved the lowest segregation energy by 0.03 eV on average (3% of the mean size, and at most 0.05 eV), and the change in the work of separation by 0.02 eV on average (2% of the mean size, and at most 0.03 eV). Harder searches on other potentials found a form over 0.05 eV lower, in the bulk or at the boundary, in 1 of 20 random cases, and on the faces in 1 of 20. The wider cells were of NiAl, RuAl and TiN, the searches were in those, ZrN and TaN, and neither had a silicide or an antisite. Too few measurements could be compared to pass or fail our segregation energies in conducting compounds. Against the only one, a loosely measured free energy in NiAl, r²SCAN bound the guest too strongly, by 438% of the measured size."], "members": [{"member": "Σ3 (112)[1-10] symmetric tilt boundary", "note": "In r²SCAN, at the boundary, the cell without the guest is magnetic, which may be an artefact.", "r²SCAN": -0.88, "PBEsol": -0.92, "RPBE": -0.83}, {"member": "Σ5 (210)[001] symmetric tilt boundary", "r²SCAN": -1.38, "PBEsol": -1.45, "RPBE": -1.21}, {"member": "Σ5 (310)[001] symmetric tilt boundary", "r²SCAN": -1.83, "PBEsol": -1.78, "RPBE": -1.58}, {"member": "Σ7 (321)[-111] symmetric tilt boundary", "r²SCAN": -1.64, "PBEsol": -1.64, "RPBE": -1.56}, {"member": "Σ3 (111)[1-10] symmetric tilt boundary", "r²SCAN": -0.89, "PBEsol": -1.05, "RPBE": -0.88}, {"member": "Σ9 (221)[1-10] symmetric tilt boundary", "r²SCAN": -1.84, "PBEsol": -1.67, "RPBE": -1.57}], "agreement": {"margin": 0.05, "all methods": {"on_each_member's_sign": {"agree": 6, "disagree": 0}, "on_each_pair's_order": {"agree": 11, "disagree": 0, "too_close_to_tell": 4}}, "PBEsol against r²SCAN": {"on_each_member's_sign": {"agree": 6, "disagree": 0}, "on_each_pair's_order": {"agree": 12, "disagree": 0, "too_close_to_tell": 3}, "mean_difference": -0.00833, "mean_absolute_difference_as_percent_of_the_mean_size": 5.8, "mean_absolute_difference_in_changes_between_members_as_percent_of_their_mean_size": 26.0}, "RPBE against r²SCAN": {"on_each_member's_sign": {"agree": 6, "disagree": 0}, "on_each_pair's_order": {"agree": 11, "disagree": 0, "too_close_to_tell": 4}, "mean_difference": 0.138, "mean_absolute_difference_as_percent_of_the_mean_size": 9.8, "mean_absolute_difference_in_changes_between_members_as_percent_of_their_mean_size": 25.3}}}, {"quantity": "change in the ideal work of separation, in eV for each guest, when the boundary is parted into two free faces, with the guest in its lowest form on or just under either face", "methods_and_checks": ["r²SCAN relaxations, from a learned potential's search, with the other methods as single points on those structures, scaled to their own lattices. They're at 0 K, with one guest in a small periodic cell. A guest is kept to its named sort of site, in the bulk too, though it may prefer another. In our tests on 6 cases in conducting compounds, twice the area moved the lowest segregation energy by 0.03 eV on average (3% of the mean size, and at most 0.05 eV), and the change in the work of separation by 0.02 eV on average (2% of the mean size, and at most 0.03 eV). Harder searches on other potentials found a form over 0.05 eV lower, in the bulk or at the boundary, in 1 of 20 random cases, and on the faces in 1 of 20. The wider cells were of NiAl, RuAl and TiN, the searches were in those, ZrN and TaN, and neither had a silicide or an antisite. Too few measurements could be compared to pass or fail our changes to cohesion in conducting compounds. r²SCAN had the right sign for 0 of 2 guests that mechanical tests find to strengthen NiAl's boundaries, or for 2 of 2 with the guest left where the cut finds it. No other compound was checked."], "members": [{"member": "Σ3 (112)[1-10] symmetric tilt boundary", "note": "In r²SCAN, at the boundary, the cell without the guest is magnetic, which may be an artefact. In r²SCAN, on the faces, the cell without the guest is magnetic, which may be an artefact.", "r²SCAN": -4.9, "PBEsol": -4.61, "RPBE": -4.66}, {"member": "Σ5 (210)[001] symmetric tilt boundary", "note": "In r²SCAN, on the faces, the cell without the guest is magnetic, which may be an artefact.", "r²SCAN": -3.31, "PBEsol": -2.96, "RPBE": -3.41}, {"member": "Σ5 (310)[001] symmetric tilt boundary", "note": "In r²SCAN, PBEsol and RPBE, on the faces, the cell without the guest is magnetic, and the guest can change its moments.", "r²SCAN": -3.71, "PBEsol": -3.21, "RPBE": -3.52}, {"member": "Σ7 (321)[-111] symmetric tilt boundary", "note": "In r²SCAN, on the faces, the cell without the guest is magnetic, which may be an artefact.", "r²SCAN": -3.76, "PBEsol": -3.56, "RPBE": -3.67}, {"member": "Σ3 (111)[1-10] symmetric tilt boundary", "note": "In r²SCAN, PBEsol and RPBE, on the faces, the cell without the guest is magnetic, and the guest can change its moments. So its faces are metastable, and the value of a guest that disturbs them is unsure by up to about 0.8 eV. ", "r²SCAN": -5.41, "PBEsol": -5.32, "RPBE": -5.22}, {"member": "Σ9 (221)[1-10] symmetric tilt boundary", "note": "In r²SCAN, PBEsol and RPBE, on the faces, the cell without the guest is magnetic, and the guest can change its moments. So its faces are metastable, and the value of a guest that disturbs them is unsure by up to about 0.4 eV.", "r²SCAN": -4.0, "PBEsol": -4.42, "RPBE": -4.32}], "agreement": {"margin": 0.05, "all methods": {"on_each_member's_sign": {"agree": 6, "disagree": 0}, "on_each_pair's_order": {"agree": 14, "disagree": 0, "too_close_to_tell": 1}}, "PBEsol against r²SCAN": {"on_each_member's_sign": {"agree": 6, "disagree": 0}, "on_each_pair's_order": {"agree": 14, "disagree": 0, "too_close_to_tell": 1}, "mean_difference": 0.168, "mean_absolute_difference_as_percent_of_the_mean_size": 7.4, "mean_absolute_difference_in_changes_between_members_as_percent_of_their_mean_size": 38.2}, "RPBE against r²SCAN": {"on_each_member's_sign": {"agree": 6, "disagree": 0}, "on_each_pair's_order": {"agree": 14, "disagree": 0, "too_close_to_tell": 1}, "mean_difference": 0.0483, "mean_absolute_difference_as_percent_of_the_mean_size": 4.5, "mean_absolute_difference_in_changes_between_members_as_percent_of_their_mean_size": 26.3}}}]}